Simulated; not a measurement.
{"formula": "Rb4NaI5", "space_group": "R-3m", "property": "refractive index and optical absorption", "method": {"name": "r²SCAN with spin–orbit coupling, by independent particles, with the shift that would give HSE06's gap without the coupling, and without excitons, local fields or phonons", "program": "dft", "known_error": "In our tests it missed 15 measured gaps of compounds of Tl, Pb or Bi by 0.4 eV on average, mostly too low, and eight refractive indices were 4% too high."}, "notes": ["Each transition is smeared by 0.1 eV, which limits how well an onset is placed.", "The onsets rest on HSE06's gap, which is too narrow in such halides, and leave out excitons, which lower a real edge and so take back part of that error. In our tests on five, that gap lay from 1.5 eV under the measured edge of absorption to 0.3 above it.", "The remaining notes are on the crystal's structure and ground state.", "The gap of a halide in r²SCAN+rVV10 is typically 25 to 35% too narrow, by our tests.", "With spin–orbit coupling a gap in r²SCAN+rVV10 is usually too narrow, so it needn't be nearer the real one than the gap without."], "values": {"refractive_index_at_long_wavelengths": 1.73, "electronic_permittivity": 2.99, "refractive_index_at_589_nm": 1.77, "birefringence_at_long_wavelengths": 0.004, "birefringence_at_589_nm": 0.005, "abbe_number": 26, "onset_of_direct_absorption_at_1_per_μm_eV": 4.5, "onset_above_band_gap_eV": 0.03, "onset_of_direct_absorption_at_10_per_μm_eV": 5.53, "direct_absorption_at_589_nm_per_μm": 0, "efficiency_of_an_ideal_solar_cell_0.5_μm_thick_by_direct_absorption_percent": 0.0}, "structure": {"cell": {"a": 4.999, "c": 62.649}, "sites": [["Rb", "6c", 0, 0, 0.2017], ["Rb", "6c", 0, 0, 0.395], ["Na", "3a", 0, 0, 0], ["I", "3b", 0, 0, 0.5], ["I", "6c", 0, 0, 0.0966], ["I", "6c", 0, 0, 0.3068]], "relaxed_in": "r²SCAN+rVV10", "starting_structure": "a calculated one from the Alexandria database"}, "ground_state": {"method": "r²SCAN+rVV10", "program": "dft", "energy_above_hull_meV_per_atom": 13, "magnetic_order": "none"}, "notes_on_the_results": {"notes": ["Every transition is moved up by 0.36 eV, which without the coupling would make the least direct gap 4.77 eV, as in HSE06. The coupling narrows r²SCAN's least direct gap by 0.29 eV, to 4.11 eV, which the shift makes 4.47 eV. It narrows r²SCAN's band gap by 0.29 eV, and the same change turns the 4.77 eV in HSE06 into 4.47 eV.", "The polarisations' onsets lie close together: their spread, from where one reaches 1 per μm to where all do, is 0.03 eV.", "Up to 11 eV, the mean ε₂, smoothed by 0.1 eV, has peaks of 4.8 at 6.9 eV and 4.5 at 8.6 eV.", "Without the coupling, by the same functional and shift, absorption would reach 1 per μm at 4.79 eV, which is 0.02 eV above its band gap of 4.77 eV; the index at 589 nm would be 1.76; the Abbe number would be 26.5; a film's efficiency would be 0.0%."]}, "run_times": {"this_property": ["r²SCAN single point, 2 runs (10 atoms): 6 s (25 k-points) and 9 s (121 k-points) on 4 vCPUs.", "r²SCAN single point with band energies, 2 runs (10 atoms, 25 k-points): 6 s (bands at 3 k-points) and 15 s (bands at 39 k-points) on 4 vCPUs.", "HSE06 single point with band energies (10 atoms, 16 k-points, bands at 3 k-points): 14 s on 16 vCPUs (AMD EPYC).", "r²SCAN+SOC single point with band energies (10 atoms, 25 k-points, with a search for the band edges over many further k-points): 20 s on 16 vCPUs (Intel Xeon).", "r²SCAN+SOC single point with independent-particle optics (10 atoms, 64 k-points, 1,728-point k-mesh for the optics, 280 bands): 9.0 min on 16 vCPUs (Intel Xeon).", "r²SCAN single point with independent-particle optics (10 atoms, 64 k-points, 1,728-point k-mesh for the optics, 140 bands): 68 s on 16 vCPUs (Intel Xeon).", "r²SCAN single point with independent-particle optics (10 atoms, 49 k-points, 140 bands, k·p interpolation between the k-points): 22 s on 4 vCPUs (AMD EPYC).", "Together these used 2.9 vCPU-hours."]}}